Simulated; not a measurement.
{"formula": "Cu4Au5In", "space_group": "P4/mmm", "property": "relaxed structure and formation energy", "method": {"name": "r²SCAN", "program": "dft", "known_error": "On alloys and other crystals with few anions or none in our tests, it missed measured formation enthalpies by 0.05 eV per atom and volumes by 1.5% on average. Its competing phases and elements may have used any of our builds. Put on one zero, their energies agreed within 0.13 meV per atom in nine of ten, but about one magnetic run in fifty ended in another state."}, "notes": ["A learned potential took the relaxation's first steps, and DFT finished it. No distortion of lower symmetry was looked for, except any that an order of spins or orbitals brings, so the crystal may be unstable against one.", "The values with spin–orbit coupling rest on a further run, with no atom moved. All the others leave it out.", "The hull is built from a list of measured and predicted phases of these elements, in the same method. Most of those were relaxed by a learned potential and then loosely by DFT, which in a few left the potential's cell as it was.", "In our tests the cohesive energies of 22 transition metals missed by 0.4 eV per atom on average, and a compound carries its elements' errors in proportion.", "The states at the Fermi level are averaged over about 0.1 eV.", "A label such as Cu1 counts that element's sites, in the structure's order.", "The formation energy is relative to fcc Cu, fcc Au and tetragonal In.", "Our list of phases has no other structure of this formula, so none was compared."], "structure": {"cell": {"a": 3.189, "c": 15.275}, "sites": [["Cu", "2g", 0, 0, 0.0939], ["Cu", "2g", 0, 0, 0.2806], ["Au", "1c", 0.5, 0.5, 0], ["Au", "2h", 0.5, 0.5, 0.1871], ["Au", "2h", 0.5, 0.5, 0.3765], ["In", "1b", 0, 0, 0.5]], "relaxed_in": "r²SCAN", "before_relaxation": {"source": "a calculated one from the Alexandria database", "space_group": "P4/mmm", "cell": {"a": 3.244, "c": 15.366}, "sites": [["Cu", "2g", 0, 0, 0.0937], ["Cu", "2g", 0, 0, 0.2804], ["Au", "1c", 0.5, 0.5, 0], ["Au", "2h", 0.5, 0.5, 0.1868], ["Au", "2h", 0.5, 0.5, 0.3761], ["In", "1b", 0, 0, 0.5]]}}, "values": {"formation_energy_eV_per_atom": -0.065, "energy_above_hull_meV_per_atom": 35, "cohesive_energy_eV_per_atom": 3.57, "band_gap_eV": 0.0, "states_at_fermi_level_per_eV_per_atom": 0.28, "unenhanced_sommerfeld_coefficient_mJ_per_K2_per_mol_of_atoms": 0.66, "density_g_per_cm3": 14.47, "volume_Å3_per_atom": 15.54, "magnetic_order": "none", "formation_energy_with_spin_orbit_eV_per_atom": -0.073, "band_gap_with_spin_orbit_eV": 0.0, "states_at_fermi_level_with_spin_orbit_per_eV_per_atom": 0.28, "dimensions_of_bonding": 3, "is_polar": false, "nearest_neighbours_Å": {"Cu–Au": 2.67, "Au–In": 2.94}, "neighbours": {"Cu1": "8 Au at 2.67 Å and 2 Cu at 2.85 and 2.87 Å", "Cu2": "8 Au (4 at 2.67 and 4 at 2.69 Å) and 1 Cu at 2.85 Å", "Au1": "8 Cu at 2.67 Å and 2 Au at 2.86 Å", "Au2": "8 Cu at 2.67 Å and 2 Au at 2.86 and 2.89 Å", "Au3": "4 Cu at 2.69 Å, 5 Au (1 at 2.89 and 4 at 3.19 Å) and 4 In at 2.94 Å", "In": "8 Au at 2.94 Å and 4 In at 3.19 Å"}, "shortest_distances_of_other_pairs_Å": {"Cu–In": 3.35}, "lowest_mixture_of_other_formulas": [{"formula": "CuAu", "space_group": "P4/mmm", "share_of_atoms": 0.8, "formation_energy_eV_per_atom": -0.055, "structure_is_from": "the Materials Project"}, {"formula": "AuIn", "space_group": "Cmcm", "share_of_atoms": 0.2, "formation_energy_eV_per_atom": -0.28, "structure_is_from": "our own calculations"}], "energy_above_that_mixture_meV_per_atom": 35}, "notes_on_the_results": {"notes": ["The relaxed crystal is itself among the listed phases, one from Alexandria.", "No lower state came from starting with parallel spins."]}, "run_times": {"relaxation_and_ground_state": ["The learned potential PET-MAD, first guess at the structure, which DFT may not use (10 atoms): 12 s on 4 vCPUs (Intel Xeon).", "r²SCAN single point, 5 runs (10 atoms): from 11 s (50 k-points, spin-polarised) to 26 s (576 k-points) on 4 vCPUs (AMD EPYC), summing to 82 s.", "r²SCAN relaxation (10 atoms, 256 k-points, 4 steps): 23 s on 4 vCPUs (AMD EPYC).", "r²SCAN single point with band energies (10 atoms, 288 k-points, bands at 162 k-points): 13 s on 16 vCPUs (AMD EPYC).", "r²SCAN single point with density of states (10 atoms, 162 k-points, 1,296-point k-mesh for the density of states): 18 s on 4 vCPUs (AMD EPYC).", "r²SCAN+SOC single point with density of states (10 atoms, 162 k-points, 1,296-point k-mesh for the density of states): 37 s on 16 vCPUs (AMD EPYC).", "Together these used 22 vCPU-minutes."]}}